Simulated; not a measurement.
{"formula": "Ca5V3O12F", "space_group": "P-1", "property": "infrared spectrum", "method": {"name": "r²SCAN, from the harmonic vibrations at Γ and the Born charges", "program": "dft", "known_error": "In our tests of r²SCAN on 200 measured infrared and Raman lines of 41 crystals, half of the frequencies were within 1.6% and nine in ten within 7%, soft ones worst, but no intensity was compared with a measurement."}, "notes": ["By symmetry, the optical modes are 63Ag, seen in Raman spectra alone; and 60Au, seen in infrared spectra alone.", "Only a few kinds of bond are examined in naming a mode's motion, so it may also stretch others.", "The lines are at their harmonic, transverse frequencies. Stability away from Γ wasn't calculated. Intensities are areas, averaged over directions and for a mole of the formula as it's written. A relative one has the largest as 100, and is null where symmetry forbids the line. Only the main shares of the kinetic energy are given.", "The remaining notes are on the crystal's structure and ground state.", "In our tests on thirteen oxides of pentavalent V, the gap in r²SCAN was from 13% narrower than the measured one to 30% wider, and more often wider."], "caution": "Some of these results are doubtful; see the notes after them.", "structure": {"cell": {"a": 6.992, "b": 9.619, "c": 9.676, "alpha": 119.82, "beta": 91.01, "gamma": 90.43}, "sites": [["Ca", "2i", 0.0029, 0.1609, 0.3061], ["Ca", "2i", 0.2393, 0.7348, 0.0028], ["Ca", "2i", 0.2502, 0.2591, 0.7564], ["Ca", "2i", 0.2613, 0.4971, 0.2436], ["Ca", "2i", 0.4981, 0.1613, 0.3474], ["V", "2i", 0.2386, 0.524, 0.6322], ["V", "2i", 0.2417, 0.8692, 0.3961], ["V", "2i", 0.2705, 0.1018, 0.9727], ["O", "2i", 0.0413, 0.6038, 0.7451], ["O", "2i", 0.0631, 0.1502, 0.9153], ["O", "2i", 0.0732, 0.7233, 0.2985], ["O", "2i", 0.2131, 0.9703, 0.5997], ["O", "2i", 0.2219, 0.3216, 0.5118], ["O", "2i", 0.2453, 0.9879, 0.3118], ["O", "2i", 0.2792, 0.1924, 0.176], ["O", "2i", 0.2749, 0.8955, 0.8746], ["O", "2i", 0.2748, 0.6247, 0.529], ["O", "2i", 0.4157, 0.5618, 0.7686], ["O", "2i", 0.4474, 0.1696, 0.9018], ["O", "2i", 0.452, 0.7714, 0.3664], ["F", "2i", 0.2462, 0.4919, 1.0016]], "relaxed_in": "r²SCAN", "starting_structure": "a measured one from the Crystallography Open Database"}, "values": {"infrared_active_lines": 60, "strongest_line_cm-1": 824, "its_intensity_km_per_mol": 2815, "total_intensity_km_per_mol": 14001, "highest_polar_longitudinal_frequency_cm-1": 937, "lines": [{"frequency_cm-1": 45, "symmetry": "Ag", "relative_intensity": null, "raman_active": true, "kinetic_energy": "O 59%, Ca 30%"}, {"frequency_cm-1": 57, "symmetry": "Ag", "relative_intensity": null, "raman_active": true, "kinetic_energy": "O 62%, Ca 26%"}, {"frequency_cm-1": 72, "symmetry": "Au", "relative_intensity": 2, "raman_active": false, "kinetic_energy": "O 46%, Ca 35%"}, {"frequency_cm-1": 84, "symmetry": "Ag", "relative_intensity": null, "raman_active": true, "kinetic_energy": "O 56%, Ca 28%"}, {"frequency_cm-1": 85, "symmetry": "Au", "relative_intensity": 1, "raman_active": false, "kinetic_energy": "O 42%, Ca 37%"}, {"frequency_cm-1": 94, "symmetry": "Au", "relative_intensity": 2, "raman_active": false, "kinetic_energy": "O 52%, Ca 22%, F 16%"}, {"frequency_cm-1": 101, "symmetry": "Ag", "relative_intensity": null, "raman_active": true, "kinetic_energy": "O 46%, Ca 34%, V 17%"}, {"frequency_cm-1": 106, "symmetry": "Ag", "relative_intensity": null, "raman_active": true, "kinetic_energy": "O 39%, Ca 30%, V 22%"}, {"frequency_cm-1": 109, "symmetry": "Ag", "relative_intensity": null, "raman_active": true, "kinetic_energy": "Ca 42%, O 36%, V 22%"}, {"frequency_cm-1": 111, "symmetry": "Ag", "relative_intensity": null, "raman_active": true, "kinetic_energy": "O 41%, Ca 31%, V 27%"}, {"frequency_cm-1": 115, "symmetry": "Au", "relative_intensity": 1, "raman_active": false, "kinetic_energy": "O 45%, V 27%, Ca 26%", "motion": "shifts VO₄ groups"}, {"frequency_cm-1": 120, "symmetry": "Ag", "relative_intensity": null, "raman_active": true, "kinetic_energy": "O 40%, Ca 32%, V 25%"}, {"frequency_cm-1": 123, "symmetry": "Au", "relative_intensity": 2, "raman_active": false, "kinetic_energy": "O 31%, F 29%, Ca 22%"}, {"frequency_cm-1": 127, "symmetry": "Ag", "relative_intensity": null, "raman_active": true, "kinetic_energy": "O 38%, Ca 37%, V 23%"}, {"frequency_cm-1": 128, "symmetry": "Au", "relative_intensity": 0, "raman_active": false, "kinetic_energy": "Ca 41%, O 33%, V 26%", "motion": "shifts VO₄ groups"}, {"frequency_cm-1": 131, "symmetry": "Au", "relative_intensity": 0, "raman_active": false, "kinetic_energy": "Ca 38%, O 34%, F 21%"}, {"frequency_cm-1": 133, "symmetry": "Ag", "relative_intensity": null, "raman_active": true, "kinetic_energy": "Ca 49%, O 33%"}, {"frequency_cm-1": 139, "symmetry": "Ag", "relative_intensity": null, "raman_active": true, "kinetic_energy": "Ca 47%, O 26%, V 25%"}, {"frequency_cm-1": 142, "symmetry": "Ag", "relative_intensity": null, "raman_active": true, "kinetic_energy": "Ca 43%, O 37%, V 18%"}, {"frequency_cm-1": 143, "symmetry": "Au", "relative_intensity": 2, "raman_active": false, "kinetic_energy": "Ca 39%, O 39%"}, {"frequency_cm-1": 150, "symmetry": "Au", "relative_intensity": 3, "raman_active": false, "kinetic_energy": "O 48%, Ca 42%"}, {"frequency_cm-1": 153, "symmetry": "Ag", "relative_intensity": null, "raman_active": true, "kinetic_energy": "Ca 49%, F 23%, O 19%"}, {"frequency_cm-1": 154, "symmetry": "Ag", "relative_intensity": null, "raman_active": true, "kinetic_energy": "Ca 53%, O 29%"}, {"frequency_cm-1": 161, "symmetry": "Au", "relative_intensity": 2, "raman_active": false, "kinetic_energy": "O 53%, Ca 31%"}, {"frequency_cm-1": 162, "symmetry": "Ag", "relative_intensity": null, "raman_active": true, "kinetic_energy": "Ca 46%, O 35%"}, {"frequency_cm-1": 166, "symmetry": "Au", "relative_intensity": 0, "raman_active": false, "kinetic_energy": "Ca 57%, O 31%"}, {"frequency_cm-1": 173, "symmetry": "Ag", "relative_intensity": null, "raman_active": true, "kinetic_energy": "O 40%, Ca 38%, V 15%"}, {"frequency_cm-1": 176, "symmetry": "Au", "relative_intensity": 7, "raman_active": false, "kinetic_energy": "O 48%, Ca 36%, V 15%"}, {"frequency_cm-1": 178, "symmetry": "Au", "relative_intensity": 4, "raman_active": false, "kinetic_energy": "Ca 56%, O 38%"}, {"frequency_cm-1": 178, "symmetry": "Ag", "relative_intensity": null, "raman_active": true, "kinetic_energy": "O 44%, Ca 21%, F 19%"}, {"frequency_cm-1": 179, "symmetry": "Ag", "relative_intensity": null, "raman_active": true, "kinetic_energy": "O 43%, Ca 35%, V 21%"}, {"frequency_cm-1": 181, "symmetry": "Au", "relative_intensity": 2, "raman_active": false, "kinetic_energy": "Ca 55%, O 38%"}, {"frequency_cm-1": 184, "symmetry": "Au", "relative_intensity": 6, "raman_active": false, "kinetic_energy": "O 53%, Ca 34%"}, {"frequency_cm-1": 192, "symmetry": "Au", "relative_intensity": 3, "raman_active": false, "kinetic_energy": "O 58%, Ca 25%, V 17%"}, {"frequency_cm-1": 194, "symmetry": "Ag", "relative_intensity": null, "raman_active": true, "kinetic_energy": "O 52%, Ca 31%"}, {"frequency_cm-1": 197, "symmetry": "Ag", "relative_intensity": null, "raman_active": true, "kinetic_energy": "O 54%, Ca 30%"}, {"frequency_cm-1": 197, "symmetry": "Au", "relative_intensity": 11, "raman_active": false, "kinetic_energy": "Ca 57%, O 32%"}, {"frequency_cm-1": 201, "symmetry": "Ag", "relative_intensity": null, "raman_active": true, "kinetic_energy": "Ca 51%, O 32%, V 15%"}, {"frequency_cm-1": 201, "symmetry": "Au", "relative_intensity": 3, "raman_active": false, "kinetic_energy": "Ca 48%, O 40%"}, {"frequency_cm-1": 206, "symmetry": "Au", "relative_intensity": 10, "raman_active": false, "kinetic_energy": "Ca 60%, O 25%"}, {"frequency_cm-1": 209, "symmetry": "Ag", "relative_intensity": null, "raman_active": true, "kinetic_energy": "Ca 51%, O 38%"}, {"frequency_cm-1": 211, "symmetry": "Ag", "relative_intensity": null, "raman_active": true, "kinetic_energy": "O 44%, Ca 35%, V 17%"}, {"frequency_cm-1": 212, "symmetry": "Ag", "relative_intensity": null, "raman_active": true, "kinetic_energy": "O 49%, Ca 46%"}, {"frequency_cm-1": 215, "symmetry": "Au", "relative_intensity": 5, "raman_active": false, "kinetic_energy": "Ca 59%, O 34%"}, {"frequency_cm-1": 220, "symmetry": "Ag", "relative_intensity": null, "raman_active": true, "kinetic_energy": "O 45%, Ca 42%"}, {"frequency_cm-1": 221, "symmetry": "Au", "relative_intensity": 6, "raman_active": false, "kinetic_energy": "O 48%, Ca 36%, V 15%"}, {"frequency_cm-1": 224, "symmetry": "Au", "relative_intensity": 15, "raman_active": false, "kinetic_energy": "Ca 48%, O 41%"}, {"frequency_cm-1": 225, "symmetry": "Ag", "relative_intensity": null, "raman_active": true, "kinetic_energy": "Ca 50%, O 35%"}, {"frequency_cm-1": 232, "symmetry": "Ag", "relative_intensity": null, "raman_active": true, "kinetic_energy": "Ca 42%, O 38%, V 17%"}, {"frequency_cm-1": 234, "symmetry": "Au", "relative_intensity": 3, "raman_active": false, "kinetic_energy": "Ca 52%, O 36%"}, {"frequency_cm-1": 235, "symmetry": "Au", "relative_intensity": 1, "raman_active": false, "kinetic_energy": "O 48%, Ca 43%"}, {"frequency_cm-1": 238, "symmetry": "Au", "relative_intensity": 2, "raman_active": false, "kinetic_energy": "O 56%, Ca 38%"}, {"frequency_cm-1": 241, "symmetry": "Ag", "relative_intensity": null, "raman_active": true, "kinetic_energy": "Ca 67%, O 26%"}, {"frequency_cm-1": 243, "symmetry": "Au", "relative_intensity": 3, "raman_active": false, "kinetic_energy": "Ca 49%, O 39%"}, {"frequency_cm-1": 249, "symmetry": "Ag", "relative_intensity": null, "raman_active": true, "kinetic_energy": "Ca 65%, O 28%"}, {"frequency_cm-1": 255, "symmetry": "Au", "relative_intensity": 15, "raman_active": false, "kinetic_energy": "Ca 57%, O 27%, V 15%"}, {"frequency_cm-1": 257, "symmetry": "Ag", "relative_intensity": null, "raman_active": true, "kinetic_energy": "Ca 61%, O 27%"}, {"frequency_cm-1": 271, "symmetry": "Ag", "relative_intensity": null, "raman_active": true, "kinetic_energy": "Ca 38%, F 32%, O 27%"}, {"frequency_cm-1": 271, "symmetry": "Ag", "relative_intensity": null, "raman_active": true, "kinetic_energy": "F 36%, Ca 32%, O 28%"}, {"frequency_cm-1": 274, "symmetry": "Au", "relative_intensity": 1, "raman_active": false, "kinetic_energy": "Ca 50%, O 44%"}, {"frequency_cm-1": 276, "symmetry": "Au", "relative_intensity": 7, "raman_active": false, "kinetic_energy": "F 70%"}, {"frequency_cm-1": 279, "symmetry": "Ag", "relative_intensity": null, "raman_active": true, "kinetic_energy": "O 45%, Ca 39%"}, {"frequency_cm-1": 282, "symmetry": "Au", "relative_intensity": 0, "raman_active": false, "kinetic_energy": "O 55%, Ca 38%"}, {"frequency_cm-1": 287, "symmetry": "Ag", "relative_intensity": null, "raman_active": true, "kinetic_energy": "O 54%, Ca 24%, F 17%"}, {"frequency_cm-1": 288, "symmetry": "Au", "relative_intensity": 11, "raman_active": false, "kinetic_energy": "O 57%, Ca 27%"}, {"frequency_cm-1": 293, "symmetry": "Ag", "relative_intensity": null, "raman_active": true, "kinetic_energy": "O 41%, Ca 37%, F 18%"}, {"frequency_cm-1": 295, "symmetry": "Au", "relative_intensity": 2, "raman_active": false, "kinetic_energy": "Ca 60%, O 30%"}, {"frequency_cm-1": 297, "symmetry": "Au", "relative_intensity": 6, "raman_active": false, "kinetic_energy": "F 60%, O 17%"}, {"frequency_cm-1": 297, "symmetry": "Ag", "relative_intensity": null, "raman_active": true, "kinetic_energy": "F 40%, O 32%, Ca 22%"}, {"frequency_cm-1": 329, "symmetry": "Au", "relative_intensity": 4, "raman_active": false, "kinetic_energy": "O 72%, V 15%", "motion": "bends VO₄ groups"}, {"frequency_cm-1": 340, "symmetry": "Au", "relative_intensity": 0, "raman_active": false, "kinetic_energy": "O 78%", "motion": "bends VO₄ groups"}, {"frequency_cm-1": 344, "symmetry": "Ag", "relative_intensity": null, "raman_active": true, "kinetic_energy": "O 83%", "motion": "bends VO₄ groups"}, {"frequency_cm-1": 349, "symmetry": "Au", "relative_intensity": 0, "raman_active": false, "kinetic_energy": "O 90%", "motion": "bends VO₄ groups"}, {"frequency_cm-1": 351, "symmetry": "Ag", "relative_intensity": null, "raman_active": true, "kinetic_energy": "O 90%", "motion": "bends VO₄ groups"}, {"frequency_cm-1": 352, "symmetry": "Ag", "relative_intensity": null, "raman_active": true, "kinetic_energy": "O 93%", "motion": "bends VO₄ groups"}, {"frequency_cm-1": 356, "symmetry": "Ag", "relative_intensity": null, "raman_active": true, "kinetic_energy": "O 86%", "motion": "bends VO₄ groups"}, {"frequency_cm-1": 359, "symmetry": "Au", "relative_intensity": 1, "raman_active": false, "kinetic_energy": "O 84%", "motion": "bends VO₄ groups"}, {"frequency_cm-1": 359, "symmetry": "Ag", "relative_intensity": null, "raman_active": true, "kinetic_energy": "O 92%", "motion": "bends VO₄ groups"}, {"frequency_cm-1": 366, "symmetry": "Au", "relative_intensity": 0, "raman_active": false, "kinetic_energy": "O 90%", "motion": "bends VO₄ groups"}, {"frequency_cm-1": 366, "symmetry": "Ag", "relative_intensity": null, "raman_active": true, "kinetic_energy": "O 93%", "motion": "bends VO₄ groups"}, {"frequency_cm-1": 373, "symmetry": "Au", "relative_intensity": 0, "raman_active": false, "kinetic_energy": "O 91%", "motion": "bends VO₄ groups"}, {"frequency_cm-1": 378, "symmetry": "Au", "relative_intensity": 4, "raman_active": false, "kinetic_energy": "O 86%", "motion": "bends VO₄ groups"}, {"frequency_cm-1": 387, "symmetry": "Au", "relative_intensity": 1, "raman_active": false, "kinetic_energy": "O 85%", "motion": "bends VO₄ groups"}, {"frequency_cm-1": 393, "symmetry": "Ag", "relative_intensity": null, "raman_active": true, "kinetic_energy": "O 85%", "motion": "bends VO₄ groups"}, {"frequency_cm-1": 398, "symmetry": "Au", "relative_intensity": 0, "raman_active": false, "kinetic_energy": "O 82%", "motion": "bends VO₄ groups"}, {"frequency_cm-1": 399, "symmetry": "Ag", "relative_intensity": null, "raman_active": true, "kinetic_energy": "O 82%", "motion": "bends VO₄ groups"}, {"frequency_cm-1": 401, "symmetry": "Au", "relative_intensity": 0, "raman_active": false, "kinetic_energy": "O 75%, V 20%", "motion": "bends VO₄ groups"}, {"frequency_cm-1": 405, "symmetry": "Au", "relative_intensity": 0, "raman_active": false, "kinetic_energy": "O 84%", "motion": "bends VO₄ groups"}, {"frequency_cm-1": 407, "symmetry": "Ag", "relative_intensity": null, "raman_active": true, "kinetic_energy": "O 85%", "motion": "bends VO₄ groups"}, {"frequency_cm-1": 414, "symmetry": "Ag", "relative_intensity": null, "raman_active": true, "kinetic_energy": "O 79%, V 15%", "motion": "bends VO₄ groups"}, {"frequency_cm-1": 414, "symmetry": "Au", "relative_intensity": 3, "raman_active": false, "kinetic_energy": "O 89%", "motion": "bends VO₄ groups"}, {"frequency_cm-1": 415, "symmetry": "Au", "relative_intensity": 3, "raman_active": false, "kinetic_energy": "O 85%", "motion": "bends VO₄ groups"}, {"frequency_cm-1": 417, "symmetry": "Ag", "relative_intensity": null, "raman_active": true, "kinetic_energy": "O 83%", "motion": "bends VO₄ groups"}, {"frequency_cm-1": 428, "symmetry": "Ag", "relative_intensity": null, "raman_active": true, "kinetic_energy": "O 81%, V 15%", "motion": "bends VO₄ groups"}, {"frequency_cm-1": 433, "symmetry": "Au", "relative_intensity": 11, "raman_active": false, "kinetic_energy": "O 89%", "motion": "bends VO₄ groups"}, {"frequency_cm-1": 435, "symmetry": "Ag", "relative_intensity": null, "raman_active": true, "kinetic_energy": "O 80%, V 17%", "motion": "bends VO₄ groups"}, {"frequency_cm-1": 449, "symmetry": "Ag", "relative_intensity": null, "raman_active": true, "kinetic_energy": "O 86%", "motion": "bends VO₄ groups"}, {"frequency_cm-1": 453, "symmetry": "Au", "relative_intensity": 0, "raman_active": false, "kinetic_energy": "O 84%", "motion": "bends VO₄ groups"}, {"frequency_cm-1": 455, "symmetry": "Ag", "relative_intensity": null, "raman_active": true, "kinetic_energy": "O 86%", "motion": "bends VO₄ groups"}, {"frequency_cm-1": 809, "symmetry": "Ag", "relative_intensity": null, "raman_active": true, "kinetic_energy": "O 69%, V 31%", "motion": "stretches V–O antisymmetrically"}, {"frequency_cm-1": 809, "symmetry": "Au", "relative_intensity": 87, "raman_active": false, "kinetic_energy": "O 67%, V 33%", "motion": "stretches V–O antisymmetrically"}, {"frequency_cm-1": 813, "symmetry": "Ag", "relative_intensity": null, "raman_active": true, "kinetic_energy": "O 69%, V 31%", "motion": "stretches V–O antisymmetrically"}, {"frequency_cm-1": 814, "symmetry": "Au", "relative_intensity": 98, "raman_active": false, "kinetic_energy": "O 66%, V 34%", "motion": "stretches V–O antisymmetrically"}, {"frequency_cm-1": 819, "symmetry": "Au", "relative_intensity": 15, "raman_active": false, "kinetic_energy": "O 73%, V 27%", "motion": "stretches V–O antisymmetrically"}, {"frequency_cm-1": 821, "symmetry": "Ag", "relative_intensity": null, "raman_active": true, "kinetic_energy": "O 73%, V 27%", "motion": "stretches V–O antisymmetrically"}, {"frequency_cm-1": 824, "symmetry": "Au", "relative_intensity": 100, "raman_active": false, "kinetic_energy": "O 69%, V 31%", "motion": "stretches V–O antisymmetrically"}, {"frequency_cm-1": 832, "symmetry": "Ag", "relative_intensity": null, "raman_active": true, "kinetic_energy": "O 69%, V 31%", "motion": "stretches V–O antisymmetrically"}, {"frequency_cm-1": 842, "symmetry": "Ag", "relative_intensity": null, "raman_active": true, "kinetic_energy": "O 67%, V 33%", "motion": "stretches V–O antisymmetrically"}, {"frequency_cm-1": 843, "symmetry": "Ag", "relative_intensity": null, "raman_active": true, "kinetic_energy": "O 72%, V 28%", "motion": "stretches V–O antisymmetrically"}, {"frequency_cm-1": 847, "symmetry": "Au", "relative_intensity": 4, "raman_active": false, "kinetic_energy": "O 73%, V 27%", "motion": "stretches V–O antisymmetrically"}, {"frequency_cm-1": 850, "symmetry": "Ag", "relative_intensity": null, "raman_active": true, "kinetic_energy": "O 69%, V 30%", "motion": "stretches V–O antisymmetrically"}, {"frequency_cm-1": 855, "symmetry": "Au", "relative_intensity": 1, "raman_active": false, "kinetic_energy": "O 70%, V 30%", "motion": "stretches V–O antisymmetrically"}, {"frequency_cm-1": 862, "symmetry": "Au", "relative_intensity": 3, "raman_active": false, "kinetic_energy": "O 86%", "motion": "stretches V–O"}, {"frequency_cm-1": 868, "symmetry": "Au", "relative_intensity": 2, "raman_active": false, "kinetic_energy": "O 90%", "motion": "stretches V–O"}, {"frequency_cm-1": 870, "symmetry": "Ag", "relative_intensity": null, "raman_active": true, "kinetic_energy": "O 75%, V 25%", "motion": "stretches V–O antisymmetrically"}, {"frequency_cm-1": 882, "symmetry": "Ag", "relative_intensity": null, "raman_active": true, "kinetic_energy": "O 74%, V 25%", "motion": "stretches V–O antisymmetrically"}, {"frequency_cm-1": 885, "symmetry": "Au", "relative_intensity": 0, "raman_active": false, "kinetic_energy": "O 90%", "motion": "stretches V–O"}, {"frequency_cm-1": 886, "symmetry": "Ag", "relative_intensity": null, "raman_active": true, "kinetic_energy": "O 90%", "motion": "stretches V–O"}, {"frequency_cm-1": 887, "symmetry": "Ag", "relative_intensity": null, "raman_active": true, "kinetic_energy": "O 87%", "motion": "stretches V–O"}, {"frequency_cm-1": 892, "symmetry": "Ag", "relative_intensity": null, "raman_active": true, "kinetic_energy": "O 85%", "motion": "stretches V–O"}, {"frequency_cm-1": 894, "symmetry": "Au", "relative_intensity": 9, "raman_active": false, "kinetic_energy": "O 74%, V 25%", "motion": "stretches V–O antisymmetrically"}, {"frequency_cm-1": 895, "symmetry": "Au", "relative_intensity": 6, "raman_active": false, "kinetic_energy": "O 77%, V 22%", "motion": "stretches V–O"}, {"frequency_cm-1": 931, "symmetry": "Au", "relative_intensity": 0, "raman_active": false, "kinetic_energy": "O 69%, V 30%", "motion": "stretches V–O antisymmetrically"}]}, "ground_state": {"method": "r²SCAN", "program": "dft", "energy_above_hull_meV_per_atom": 0, "magnetic_order": "none"}, "notes_on_the_results": {"notes": ["The second strongest line, at 814 cm⁻¹, is 98% as strong as the strongest, so a small error could make them change places.", "The Born charges, as means over directions and each element's atoms, are 2.58 for Ca, 3.39 for V, −1.81 for O and −1.35 for F. A line's dipole needn't follow from the mean Born charges, since their principal values run from −3.57 to −0.87 for O and from −1.70 to −0.73 for F."]}, "run_times": {"this_property": ["r²SCAN DFPT Γ-point phonons, permittivity and Born charges with their ground state (42 atoms, 24 k-points, further k-points of its own for the field's response): 3.0 min on 16 vCPUs (AMD EPYC)."]}}